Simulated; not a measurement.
{"formula": "CaPaF6", "space_group": "Fm-3m", "property": "relaxed structure and formation energy", "method": {"name": "r²SCAN", "program": "dft", "known_error": "On compounds of Pa to Cm in our tests, with or without rVV10, it missed over 50 measured formation enthalpies by 0.07 to 0.08 eV per atom and 147 volumes by 2.2% on average. Its competing phases and elements may have used any of our builds. Put on one zero, their energies agreed within 0.13 meV per atom in nine of ten, but about one magnetic run in fifty ended in another state."}, "notes": ["A learned potential took the relaxation's first steps, and DFT finished it. No distortion of lower symmetry was looked for, except any that an order of spins or orbitals brings, so the crystal may be unstable against one.", "The values with spin–orbit coupling rest on a further run, with no atom moved and the spins started along c. All the others leave it out. With Pa to Cm we haven't tested the coupling's effect on the formation energy against measurement, and it can differ much between functionals and between programs.", "The hull is built from a list of measured and predicted phases of these elements, in the same method. Most of those were relaxed by a learned potential and then loosely by DFT, which in a few left the potential's cell as it was.", "In our tests the cohesive energies of Th to Cm missed by up to 1 eV per atom.", "The formation energy is relative to fcc Ca, tetragonal Pa and F₂ molecules.", "Our list of phases has no other structure of this formula, so none was compared.", "Few compounds of Pa have been made, so a missing competing phase is likelier than usual.", "A partly filled 5f shell has several states in r²SCAN, and a calculation can end in one that is up to 0.1 eV per atom above the lowest, with another gap and another ranking of the magnetic orders.", "The moments on protactinium are the spins alone, without the orbital moment, which opposes the spin and is usually as large or larger. The real moments on protactinium, and their order, may be quite different, or they may vanish.", "Protactinium has no stable isotope, so this crystal is radioactive.", "With spin–orbit coupling a gap in r²SCAN is usually too narrow, so it needn't be nearer the real one than the gap without.", "r²SCAN can choose the wrong magnetic order, or give one to a crystal that really has none."], "caution": "Some of these results are doubtful; see the notes after them.", "structure": {"cell": {"a": 8.911}, "sites": [["Ca", "4a", 0, 0, 0], ["Pa", "4b", 0.5, 0.5, 0.5], ["F", "24e", 0.2529, 0, 0]], "relaxed_in": "r²SCAN", "before_relaxation": {"source": "a calculated one from the Open Quantum Materials Database", "space_group": "Fm-3m", "cell": {"a": 8.712}, "sites": [["Ca", "4a", 0, 0, 0], ["Pa", "4b", 0.5, 0.5, 0.5], ["F", "24e", 0.2503, 0, 0]]}}, "values": {"formation_energy_eV_per_atom": -4.132, "energy_above_hull_meV_per_atom": 46, "cohesive_energy_eV_per_atom": 5.85, "band_gap_eV": 1.89, "gap_is_direct": true, "least_direct_gap_eV": 1.89, "density_g_per_cm3": 3.62, "volume_Å3_per_atom": 22.11, "magnetic_order": "ferromagnetic", "kind_of_order_is_decided_in_this_method": false, "net_moment_μB_per_formula_unit": 1.0, "formation_energy_with_spin_orbit_eV_per_atom": -4.131, "band_gap_with_spin_orbit_eV": 1.53, "dimensions_of_bonding": 3, "is_polar": false, "nearest_neighbours_Å": {"Pa–F": 2.2, "Ca–F": 2.25}, "neighbours": {"Ca": "6 F at 2.25 Å [CaF₆ octahedron]", "Pa": "6 F at 2.20 Å [PaF₆ octahedron]", "F": "1 Pa at 2.20 Å and 1 Ca at 2.25 Å"}, "lowest_mixture_of_other_formulas": [{"formula": "PaF4", "space_group": "P2_1/c", "share_of_atoms": 0.625, "formation_energy_eV_per_atom": -4.138, "structure_is_by_analogy": true}, {"formula": "CaF2", "space_group": "Fm-3m", "share_of_atoms": 0.375, "formation_energy_eV_per_atom": -4.245, "structure_is_from": "the Materials Project"}], "energy_above_that_mixture_meV_per_atom": 46}, "notes_on_the_results": {"notes": ["The lowest orders that were compared lie within 1 meV per magnetic atom of each other, so in this method the crystal would order only below about 10 K, if at all, unless other pairs of spins couple more strongly.", "Through its 6 F, Ca shares corners with 6 Pa. Through its 6 F, Pa shares corners with 6 Ca.", "The relaxed crystal is itself among the listed phases, one from OQMD.", "The magnetic order is undecided, since the lowest states are too close to rank with confidence.", "The band gap is direct, at L. Both edges of the gap belong to the majority spin. The valence bands are as high at W, to within 0.01 eV. r²SCAN puts the filled 5f levels of protactinium too high and the empty ones too low, so the real gap may be much wider than r²SCAN's, as it was by 1.5 to 2 eV in our tests of three dioxides."]}, "run_times": {"relaxation_and_ground_state": ["The learned potential PET-MAD, first guess at the structure, which DFT may not use (8 atoms): 11 s on 4 vCPUs (AMD EPYC).", "r²SCAN single point, 7 runs: from 4 s (8 atoms, 4×4×4 k-mesh, light settings) to 21 s (16 atoms, 108 k-points, spin-polarised) on 4 vCPUs, summing to 79 s.", "r²SCAN relaxation (8 atoms, 4×4×4 k-mesh, spin-polarised, 5 steps): 14 s on 4 vCPUs (Intel Xeon).", "r²SCAN single point with band energies, 3 runs (8 atoms, spin-polarised): from 11 s (4×4×4 k-mesh, bands at 12 k-points) to 17 s (6×6×6 k-mesh, bands at 33 k-points) on 4 vCPUs (Intel Xeon), summing to 44 s.", "r²SCAN+SOC single point with band energies, 2 runs (8 atoms, 4×4×4 k-mesh): 9 s (with a search for the band edges over many further k-points) and 11 s (bands at 12 k-points) on 16 vCPUs (Intel Xeon).", "Together these used 15 vCPU-minutes."]}}